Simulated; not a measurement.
{"formula": "Sr2CuRhO6", "space_group": "I4/m", "property": "lattice thermal conductivity", "of": {"temperature_K": 600}, "method": {"name": "the phonons' Boltzmann equation with three-phonon, four-phonon and isotope scattering but none by electrons or spins, and wave-like tunnelling between branches, on forces from r²SCAN", "program": "The DFT code, phono3py 4.13 and FourPhonon 1.3, with our own scripts for the force constants", "known_error": "In our tests near 300 K, some in PBEsol, crystals that were too anharmonic for this method or had imaginary modes came out at 0.3 to 4 times the measured value."}, "notes": ["The crystal is taken as perfectly ordered, and any mixing of its elements on one kind of site, as in a solid solution, would usually lower the conductivity, and greatly if their masses differ widely.", "An element's sites are numbered in the order in which the structure lists them.", "The supercells' electrons are smeared by 0.2 eV, which weakens any anomaly that comes from the Fermi surface.", "Wavevectors q are in the reciprocal axes of the conventional cell.", "The remaining notes are on the crystal's structure and ground state.", "Without a U, r²SCAN can turn an insulating oxide or halide with moments into a metal.", "r²SCAN can give a metal moments that are too large, or that the real one lacks, and can choose the wrong order."], "caution": "Some of these results are doubtful; see the notes after them.", "structure": {"cell": {"a": 5.436, "c": 8.094}, "sites": [["Sr", "4d", 0, 0.5, 0.25], ["Cu", "2a", 0, 0, 0], ["Rh", "2b", 0, 0, 0.5], ["O", "4e", 0, 0, 0.2597], ["O", "8h", 0.2037, 0.2999, 0]], "relaxed_in": "r²SCAN", "starting_structure": "a calculated one from the Open Quantum Materials Database"}, "values": {"conductivity_W_per_m_K": null}, "ground_state": {"method": "r²SCAN", "program": "dft", "energy_above_hull_meV_per_atom": 25, "magnetic_order": "ferromagnetic"}, "notes_on_the_results": {"notes": ["The conductivity isn't settled, since at 600 K the calculated widths of its phonons are on average 11.7% of their frequencies, and we trust this perturbation theory only up to 8%. The fitted force constants give no imaginary phonon.", "The solution itself came to 1.41 W/(m K), as a mean over directions. That and the figures below may be far off, and count as no values. In our tests, crystals that were too anharmonic mostly came out at 0.4 to 0.9 times their measured conductivities, but CuI at 4 times. The force constants were fitted to the forces in 128 randomly displaced supercells, without the long-range forces of Born charges, which need a gap.", "By direction, the solution came to 1.38 W/(m K) in the plane of a and b, and 1.45 along c.", "The forces are those of the ferromagnetic state that was calculated, at 0 K. Heat that the spins carry is left out, and so is their scattering of phonons. That scattering would lower the lattice's part, above all where the spins are disordered. In r²SCAN the crystal has no gap, or one of under 0.1 eV. Heat that electrons carry, which is most of a good metal's, is left out, and so is their scattering of phonons. In our test, InAs, InSb and black phosphorus, whose calculated gaps are under 0.1 eV, came within 13% of their measured conductivities. Cu, TiC and θ-TaN came within 15% of the lattice's part in published calculations that have that scattering, but W was 4 times as high. Al was about 2 to 3.5 times as high as published even without it. TiN, HfN, TaC and NbC, which were checked for their high values, were 4 to 9 times as high as published lattice parts.", "The heat capacity is 3.30 MJ/(m³ K). In displacements as large as classical thermal motion's, the cubic forces are 27% of the harmonic ones. The strongest bonds set that figure, which says little of a loosely held atom. Over all the modes, most of which carry little heat, the phonons' widths are on average 11.7% of their frequencies. Four-phonon collisions make 23% of the scattering of those that carry the heat.", "Half of the heat is carried by phonons below 77 cm⁻¹, and nine tenths below 396, in a spectrum that reaches 645. Half is carried by free paths of over 2.2 nm, in modes that hold 1.7% of the heat capacity. Half is carried by phonons that are faster than 2.5 km/s, and half by those that live longer than 0.93 ps. These medians follow whichever modes still carry the heat, so more scattering can raise them.", "By frequency, in steps of 100 cm⁻¹ from zero, the shares of the heat are 61, 18, 6, 5, 3 and 5%, with 1% above 600. By branch, counted from the lowest at each wavevector, the first 6 carry 13, 29, 19, 2, 1 and 3%, and the other 24 together 32%.", "These are the 8 modes with the largest shares of the heat on this mesh of 810 wavevectors, each with its number of equivalent wavevectors, its frequency, speed and lifetime, and their joint share: branch 3 at q = (1/9, 0, 0), ×4, 43 cm⁻¹, 6.2 km/s, 4.9 ps, 6.6%; branch 2 at q = (1/9, 0, 0), ×4, 22 cm⁻¹, 3.2 km/s, 14 ps, 5.1%; branch 3 at q = (1/9, 1/9, 0), ×4, 58 cm⁻¹, 5.7 km/s, 2.8 ps, 2.9%; branch 2 at q = (1/9, 0, 1/5), ×8, 32 cm⁻¹, 2.9 km/s, 4.3 ps, 2.5%; branch 3 at q = (1/9, 0, 1/5), ×8, 59 cm⁻¹, 5.1 km/s, 1.3 ps, 2.3%; branch 2 at q = (1/9, 1/9, 0), ×4, 34 cm⁻¹, 3.4 km/s, 5.2 ps, 1.9%; branch 2 at q = (1/9, 1/9, 1/5), ×8, 41 cm⁻¹, 3.2 km/s, 2.9 ps, 1.7%; branch 1 at q = (1/9, 0, 0), ×4, 21 cm⁻¹, 3.0 km/s, 4.2 ps, 1.3%. The modes nearest Γ also stand for the longer waves that the mesh misses, so their shares, and those of the lowest frequencies, depend on the mesh. The four-phonon rates are sampled at random, so the lifetime and share of a mode that is scattered mostly that way can be far off.", "It would be 19% higher without four-phonon scattering, the same with one isotope of each element, and the same by relaxation times, which treat every collision as resisting the flow. Tunnelling between modes gives 42% of it, or 0.59 W/(m K), which is left out of the shares of the heat above. Our own correction for the longest sound waves, which phono3py's mesh samples poorly, gives 6% of the conductivity. In grains of 100 nm, whose walls scatter every phonon, it is 1.34 W/(m K), or 95% as much. That includes 0.59 W/(m K) of tunnelling, which was calculated again with the walls' scattering added to the modes' widths. Of the heat in those grains, tunnelling aside, half is carried below 82 cm⁻¹ and nine tenths below 410, and the lowest three branches carry 59%. With tunnelling, the conductivity within such a grain is 1.31 W/(m K) along a, 1.31 along b and 1.42 along c. Tunnelling isn't calculated again for the mean values without four-phonon scattering and with one isotope of each element, but is held at 0.59 W/(m K).", "By the fitted force constants, the lowest optical mode at Γ is 93 cm⁻¹, with 90% of its kinetic energy on O (51% on O1 and 39% on O2); and the lowest mode of the waves that double the cell, at q = (1/2, 1/2, 0), is 59 cm⁻¹, with 56% of its kinetic energy on O (29% on O2 and 27% on O1) and 44% on Sr. A mode can be low because its atoms are heavy, so these shares needn't show which atom is held most loosely.", "At 600 K its phonons are strongly damped. Heat then also shifts their frequencies, which is left out, and can change the value by a third or more.", "A separate calculation of its harmonic spectrum, by frozen waves, found no imaginary mode at its own wavevectors.", "The remaining notes are on the crystal's structure and ground state.", "The crystal's relaxation began in space group P-1 with 10 atoms in the primitive cell, and ended within 0.03 Å of the higher symmetry of space group I4/m.", "The Cu and Rh ions lie on a symmetry axis and, by a rough count from the net moment, may have their d level partly filled. Uniform strains that split it led to no clearly lower state, but no run started from a Jahn–Teller distortion that alternates from ion to ion. So r²SCAN could have missed a gap that needs such a distortion, or an order of the orbitals or charges.", "The ground state leaves out spin–orbit coupling, which is strong on Rh, and can change or remove the moments, and with them the order and any gap."]}, "run_times": {"this_property": ["Drawing of randomly displaced supercells: 2 s on 4 vCPUs (AMD EPYC).", "r²SCAN single point, 132 runs (spin-polarised): from 24 s (30 atoms, 60 k-points) to 3.4 min (50 atoms, 72 k-points) on 16 vCPUs, summing to 2.5 h.", "phono3py and FourPhonon, phonon Boltzmann transport with three-phonon scattering and randomly sampled four-phonon processes, after a fit of force constants to given forces (10 atoms, 810 three-phonon q-points): 2.7 min on 16 vCPUs (Intel Xeon).", "Together these used 41 vCPU-hours."]}}